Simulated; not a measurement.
{"formula": "YPd2Al9", "space_group": "I4_1/amd", "property": "optical response and colour of a metal", "method": {"name": "r²SCAN", "program": "dft", "known_error": "In our tests on 21 metals, its reflectance near 633 nm missed the measured one by 4 percentage points in the median, but by 19 to 28 in copper, TiN and AuAl₂, and in an earlier test by 38 in VN."}, "notes": ["The spectrum is that of independent particles, without local fields or spin–orbit coupling. The free electrons' damping isn't calculated, but taken as 0.1 eV. The transitions between bands are smeared by 0.1 eV, and their lifetimes, which would smooth peaks and dips, are left out.", "A reflectance is a flat surface's at normal incidence, and the colour is that of its mirror reflection in daylight. They and ε are means over polarisations. The film is free-standing and has that mean ε, and the sunlight is AM1.5G. The sphere is far smaller than the wavelength, and a value for a range is a mean over photon energy.", "The lowest plasmon is taken as the first energy at which ε₁ rises through zero with an ε₂ under 2, or under 5 if that zero is sharp. The strongest peak of energy loss can lie far higher. Over 8 eV ε₁ often grazes zero, so the plasmon can be many eV wide, and another zero could have counted. Its energy hasn't been tested against measurement."], "values": {"unscreened_plasma_energy_of_free_electrons_eV": 3.48, "least_unscreened_plasma_energy_over_polarisations_eV": 3.04, "polarisation_of_plasmon_and_onset": "along c", "lowest_plasmon_eV": 15.96, "interband_onset_eV": null, "reflectance_percent": {"450 nm": 67, "550 nm": 66, "633 nm": 69, "650 nm": 70}, "permittivity_at_633_nm": {"ε1": -14, "ε2": 28}, "interband_ε2": {"0.5 eV": 144, "0.75 eV": 102, "1 eV": 65, "1.25 eV": 48, "1.5 eV": 38, "2 eV": 27, "3 eV": 16, "5 eV": 6.2}, "plasmonic_quality_−ε1/ε2_at_633_nm": 0.49, "colour_CIELAB": {"L*": 85, "a*": 2, "b*": 0, "C*": 2}, "sunlight_absorbed_by_an_opaque_piece_percent": 29, "daylight_through_a_10_nm_film_percent": 16, "width_of_hyperbolic_range_eV": 0.0, "absorption_of_a_small_sphere_in_water_um2_per_um3": {"400 to 700 nm": 11, "700 to 1350 nm": 2.9}, "mean_interband_ε2_from_800_to_2500_nm": 74}, "structure": {"origin_choice": 2, "cell": {"a": 10.684, "c": 7.043}, "sites": [["Y", "4a", 0, 0.75, 0.125], ["Pd", "8d", 0, 0, 0.5], ["Al", "4b", 0, 0.25, 0.375], ["Al", "32i", 0.122, 0.0485, 0.1807]], "relaxed_in": "r²SCAN", "starting_structure": "a calculated one from the Alexandria database"}, "ground_state": {"method": "r²SCAN", "program": "dft", "energy_above_hull_meV_per_atom": 92, "magnetic_order": "none"}, "notes_on_the_results": {"notes": ["The free electrons' plasma energy is 3.48 eV (3.0 across c and 4.2 along c). The plasmon is given for light polarised along c, where the crystal conducts best. With the transitions between bands, the lowest plasmon lies at 15.96 eV, where that polarisation's ε₁ rises through zero and ε₂, with the free electrons' part, is 0.39.", "For light polarised along c, the ε₂ of the transitions between bands is already over 1 at 0.3 eV, the lowest energy that is looked at, so no onset is given. A clear window, in which it stays under 1 just above the plasmon, is looked for only where the plasmon lies under 5 eV.", "At 633 nm, depending on the polarisation, it reflects 67% across c and 73% along c, a contrast of 5 points by the unrounded values.", "The absorption of a small sphere of it in water has no strong, clear peak between 0.5 and 5 eV, but rises to 79 μm² per μm³ by 5 eV. The sphere's plasmon needs ε₁ near −3.5 and a small ε₂."]}, "run_times": {"this_property": ["r²SCAN single point with independent-particle optics (24 atoms, 160 k-points, 80-point k-mesh for the optics, 225 bands, k·p interpolation between the k-points): 43 s on 16 vCPUs (AMD EPYC)."]}}